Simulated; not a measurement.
{"material": "amorphous Si₆₇Al₃₃ oxynitride with 38% N", "nominal_atomic_percent": {"Al": 12.98, "N": 23.05, "O": 37.61, "Si": 26.36}, "how_its_cells_were_made": "The learned potential PET-MAD-S 1.6 cooled 6 melts of about 100 atoms (starting temperature 3600 to 4400 K) at 80 to 96 K/ps, with its pressure corrected to DFT's, to 45% of their starting temperature, and then to 300 K in a few ps. VASP, in r²SCAN+rVV10 without spin, then relaxed each glass's atoms and volume at 0 K. Springs kept the hot anions from pairing. So fast a quench leaves more disorder than a real glass has, and the composition may really crystallise or unmix.", "cell": "Number 3 of 6. One cell's values scatter about the glass's.", "atoms_in_the_cell": {"Al": 13, "N": 23, "O": 39, "Si": 27}, "structure": {"method": "A learned potential's quench, last relaxed in r²SCAN+rVV10 by our DFT code.", "cubic_cell_side_angstrom": 10.599, "positions_angstrom": {"Al": [[1.61, 9.21, 1.71], [6.88, 8.48, 10.36], [5.19, 5.29, 6.86], [8.14, 8.47, 4.69], [1.82, 4.83, 10.33], [4.91, 7.49, 8.89], [3.85, 6.23, 4.77], [1.7, 7.91, 4.16], [3.54, 3.8, 2.75], [9.38, 6.87, 10.01], [6.76, 3.98, 2.11], [5.37, 6.18, 1.3], [5.89, 0.08, 4.5]], "N": [[6.75, 4.14, 4.0], [8.13, 2.73, 2.32], [5.21, 3.44, 6.54], [5.91, 9.08, 8.73], [7.99, 6.81, 3.86], [5.85, 1.22, 8.77], [1.93, 10.16, 7.79], [6.02, 6.35, 8.03], [7.74, 5.24, 6.26], [8.6, 8.52, 9.81], [7.64, 8.16, 6.52], [3.06, 7.82, 8.72], [1.31, 9.73, 10.55], [8.9, 6.21, 8.41], [6.23, 10.06, 0.56], [6.48, 1.79, 4.58], [9.99, 3.9, 7.42], [9.05, 2.85, 5.35], [10.59, 1.66, 1.01], [9.49, 6.55, 1.18], [4.94, 4.3, 1.45], [1.74, 3.44, 2.89], [4.63, 10.26, 3.16]], "O": [[2.84, 5.22, 8.97], [2.38, 0.98, 2.05], [4.6, 1.72, 0.95], [8.52, 0.14, 1.76], [8.07, 1.85, 10.31], [4.25, 2.28, 3.43], [7.04, 9.6, 3.62], [3.5, 1.78, 7.65], [0.2, 5.29, 9.72], [3.52, 8.02, 4.3], [5.85, 10.13, 6.14], [3.77, 10.27, 9.79], [0.23, 10.54, 5.79], [2.71, 3.45, 0.36], [5.6, 6.21, 5.25], [7.68, 2.75, 7.81], [7.09, 5.65, 1.58], [4.84, 3.44, 9.33], [2.16, 6.02, 4.1], [1.52, 1.68, 9.34], [0.84, 7.73, 2.54], [3.22, 8.62, 1.65], [0.99, 4.11, 5.36], [5.12, 7.23, 2.66], [9.91, 0.39, 9.32], [1.27, 8.18, 5.81], [4.16, 4.45, 4.29], [3.51, 6.05, 6.6], [10.21, 8.88, 7.72], [0.14, 1.3, 3.59], [7.98, 10.56, 8.0], [10.5, 5.36, 3.22], [9.51, 9.33, 4.05], [1.11, 1.99, 6.71], [0.96, 6.2, 7.44], [7.5, 8.2, 1.59], [1.65, 5.79, 1.16], [1.45, 9.71, 3.52], [5.55, 7.22, 10.54]], "Si": [[1.19, 4.68, 3.9], [4.21, 8.58, 2.89], [2.51, 6.39, 7.9], [0.35, 6.3, 1.94], [0.07, 3.06, 6.12], [1.07, 1.96, 2.38], [0.11, 10.38, 4.2], [4.9, 2.48, 7.97], [4.0, 1.02, 2.36], [2.0, 1.27, 7.84], [0.6, 0.7, 10.27], [9.24, 9.61, 8.77], [8.43, 3.74, 6.75], [5.36, 3.16, 4.8], [4.29, 3.2, 0.23], [7.09, 5.67, 4.74], [0.82, 9.38, 6.76], [7.52, 1.5, 8.81], [2.5, 9.37, 9.25], [8.15, 6.79, 2.17], [7.21, 9.81, 1.93], [6.73, 9.41, 7.26], [7.59, 6.59, 7.4], [8.83, 1.64, 1.18], [5.36, 10.45, 9.72], [10.34, 5.37, 8.14], [7.86, 2.67, 4.08]]}}, "density": {"method": "The volume that VASP's r²SCAN+rVV10 gave after the learned potential's quench.", "known_error": "It was 4% from the measured density (root mean square) in 45 oxide glasses and dense films.", "g_per_cm3": 2.87}, "thermal_conductivity": {"method": "Calculated by the harmonic theory of Allen and Feldman, in r²SCAN+rVV10 without spin, by our plane-wave PAW DFT code. That relaxed the cell's atoms again at its volume, to 0.003 eV/Å, and found its force constants by perturbation theory, at 500 eV and Γ. They were interpolated to 4×4×4 wavevectors, with the long-ranged forces of the Born charges. A mode's diffusivity sums its couplings to the others by the heat flux, and we gave that sum's delta function a Gaussian's standard deviation of 1.6 meV, which is four spacings of the lower half of the modes. The modes have Bose–Einstein statistics, and the structure is frozen at every temperature. Anharmonicity, the long free paths of sound waves, any electrons' heat and a film's interfaces are left out.", "known_error": "It usually reads low, and it failed its check on films. For about 55 bulk oxide glasses at room temperature, it gave a median 0.8 of the measured value, and 0.65 to 1.1 for eight in ten. About a quarter of those were measured as diffusivities, which we multiplied by our own heat capacities. For 19 oxide and nitride films the median was 0.8 too, but that range was 0.5 to 1.6, and it predicted the changes between one laboratory's films no better than assuming none. In–Zn and In–Ga–Zn oxides read 0.45 to 0.75, and no oxide of Hf or Zr could be checked. Other temperatures are nearly unchecked, and the cold values can be much lower still, as Si₃N₄'s was at 100 K.", "at_300_k_w_per_m_k": 1.27, "along_x_y_and_z_at_300_k_w_per_m_k": [1.22, 1.21, 1.36], "by_temperature_w_per_m_k": {"100 K": 0.494, "150 K": 0.775, "200 K": 0.988, "250 K": 1.15, "300 K": 1.27, "400 K": 1.43, "500 K": 1.52, "600 K": 1.59}}, "dielectric_response": {"method": "Perturbation theory in r²SCAN+rVV10 by our DFT code, on a shifted 2×2×2 mesh, with the ions' part from the harmonic modes at Γ. One soft mode can dominate that part in a cell.", "known_error": "These weren't themselves checked against measurements. In 356 oxide cells both constants were a median 2% above those of a method in VASP, whose static constant erred by about 25% against measured oxides. That one was 1.6 to 1.8 times too high for five of nine films with much La or Zr, and only 0.4 to 0.6 of the four highest measured constants, those of Nb₂O₅, SrTa₂O₆, LaLuO₃ and a bismuth borate.", "electronic_dielectric_constant": 3.08, "static_dielectric_constant": 6.86, "mean_born_charges_e": {"Al": 2.73, "N": -2.2, "O": -1.88, "Si": 3.28}}, "run_times": ["r²SCAN+rVV10 relaxation, perturbation theory with a field and Allen–Feldman sums in our DFT code (102 atoms): 388 s on 16 vCPUs (AMD EPYC)."]}